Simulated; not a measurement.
{"formula": "YCoAl", "space_group": "Pnma", "property": "plasma frequency and Fermi velocity", "method": {"name": "r²SCAN", "program": "The DFT code and BoltzTraP2 26.3.1", "known_error": "In our tests on 28 metals, its plasma frequencies missed the measured ones by 13% in the median and were mostly too high, most of all in the magnets Fe and FeSn, at 1.7 and 2.6 times the measured."}, "notes": ["BoltzTraP2 interpolated the bands from 1870 irreducible k-points. The sums over the Fermi surface are at 300 K, without spin–orbit coupling. The plasma frequency is Drude's, unscreened. All electrons are taken to have one mean free path λ, which isn't calculated. Correlations that make electrons heavier are left out.", "These are the figures of the magnetic order that is given, and can change much with that order.", "The remaining notes are on the crystal's structure and ground state.", "r²SCAN puts the magnetic metals Cr, Fe and Co too low in energy beside many of their compounds, so one that has been made can seem unstable, most of all where that element is among its competing phases.", "r²SCAN can give a metal moments that are too large, or that the real one lacks, and can choose the wrong order."], "structure": {"cell": {"a": 7.332, "b": 4.514, "c": 6.668}, "sites": [["Y", "4c", 0.0291, 0.25, 0.1882], ["Co", "4c", 0.3517, 0.25, 0.9345], ["Al", "4c", 0.1861, 0.25, 0.614]], "relaxed_in": "r²SCAN", "starting_structure": "a guess, made by putting other elements into another crystal's structure, and relaxing or resizing it with learned potentials"}, "values": {"plasma_frequency_eV": 2.03, "rms_fermi_velocity_1e5_m_per_s": 2.0, "resistivity_times_mean_free_path_1e-16_ohm_m2": 26.5, "lowest_plasma_frequency_eV": 1.91, "highest_plasma_frequency_eV": 2.15, "resistivity_times_mean_free_path_along_best_axis_1e-16_ohm_m2": 23.7, "resistivity_times_mean_free_path_along_worst_axis_1e-16_ohm_m2": 31.2}, "ground_state": {"method": "r²SCAN", "program": "dft", "energy_above_hull_meV_per_atom": 5, "magnetic_order": "antiferromagnetic"}, "notes_on_the_results": {"notes": ["The plasma frequency is 2.15 eV along b, 2.02 along c and 1.91 along a, with a root mean square of 2.03. On their own k-mesh, these sums have 0.73 states per eV and atom at the Fermi level.", "The resistivity times λ is 23.7 × 10⁻¹⁶ Ω m² along b, 25.7 along c and 31.2 along a, with a harmonic mean of 26.5."]}, "run_times": {"this_property": ["r²SCAN single point with band energies, 10 runs (12 atoms, 400 k-points, spin-polarised): from 33 s (bands at 258 k-points) to 99 s (bands at 320 k-points) on 16 vCPUs (Intel Xeon), summing to 9.8 min.", "BoltzTraP2, band interpolation and Boltzmann transport, 4 runs (12 atoms, 12 bands): from 2 s (104 irreducible k-points) to 16 s (1,870 irreducible k-points) on 4 vCPUs (AMD EPYC), summing to 24 s.", "Together these used 2.7 vCPU-hours."]}}